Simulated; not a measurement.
{"formula": "Li2Ag4P6O18·2H2O", "space_group": "P-1", "property": "orbital make-up of the electronic states", "method": {"name": "r²SCAN, with Löwdin's projections of the states", "program": "our DFT code", "known_error": "In our tests on 61 crystals, our DFT code and VASP agreed within 0.05 eV on a centre and 1 point on a share nine times in ten, but another choice of orbitals often changes a share by 10 to 60% of itself, and typically moves a centre by 0.1 eV, or by 0.3 for an early metal's d and 0.7 for a metal's p."}, "notes": ["Our DFT code projects the states on free atoms' orbitals, made orthogonal by Löwdin's method, and our own script averages over energy, so counts and shares are approximate.", "A shell's centre is the mean energy of the middle 80% of its filled states, over all its element's atoms, and its marks are the means around their 10% and 90% points. Its count includes its share of the bonds, so a formally empty shell has one too.", "Energies are from the valence-band top, and states are counted down to −12 eV. A shell may have gaps between its marks, so its centre is a mean and needn't be a level. Weight in a distant band can pull a mark far out, and the centre too.", "The shares of the highest filled and the lowest empty state are means over any states that are degenerate with them. Those within 0.3 eV can differ, since a flatter band nearby can outweigh that state.", "The remaining notes are on the crystal's structure and ground state.", "r²SCAN puts Cu's and Ag's filled d levels too high, so such a compound's gap is typically 0.8 to 1.5 eV too narrow, and can close."], "caution": "Some of these results are doubtful; see the notes after them.", "structure": {"cell": {"a": 7.591, "b": 7.606, "c": 8.398, "alpha": 72.83, "beta": 74.16, "gamma": 71.95}, "sites": [["Li", "2i", 0.0925, 0.2916, 0.334], ["Ag", "2i", 0.3459, 0.5638, 0.4027], ["Ag", "2i", 0.419, 0.3012, 0.9851], ["H", "2i", 0.2259, 0.0144, 0.1746], ["H", "2i", 0.3783, 0.9953, 0.2673], ["P", "2i", 0.0999, 0.7131, 0.0938], ["P", "2i", 0.2607, 0.7581, 0.7319], ["P", "2i", 0.2635, 0.1731, 0.6726], ["O", "2i", 0.0969, 0.789, 0.8941], ["O", "2i", 0.1121, 0.1709, 0.8475], ["O", "2i", 0.1192, 0.505, 0.1467], ["O", "2i", 0.17, 0.7319, 0.6066], ["O", "2i", 0.1755, 0.2966, 0.5267], ["O", "2i", 0.237, 0.7899, 0.1356], ["O", "2i", 0.2749, 0.0919, 0.2183], ["O", "2i", 0.3196, 0.955, 0.6623], ["O", "2i", 0.43, 0.6105, 0.7867], ["O", "2i", 0.4351, 0.2085, 0.6994]], "relaxed_in": "r²SCAN", "starting_structure": "a calculated one from the Materials Project"}, "values": {"filled_shells": {"Ag 4d": {"electrons_per_atom": 9.9, "centre_eV": -1.25, "lower_mark_eV": -3.0, "upper_mark_eV": -0.4}, "H 1s": {"electrons_per_atom": 0.3, "centre_eV": -7.81, "lower_mark_eV": -8.3, "upper_mark_eV": -5.6}, "P 3p": {"electrons_per_atom": 1.1, "centre_eV": -6.6, "lower_mark_eV": -10.5, "upper_mark_eV": -3.2}, "O 2p": {"electrons_per_atom": 4.9, "centre_eV": -4.31, "lower_mark_eV": -7.8, "upper_mark_eV": -1.8}}, "shares_within_0.3_eV_of_the_valence_band_top_percent": {"Ag 4d": 72, "O 2p": 23, "P 3p": 1, "the rest": 4}, "shares_within_0.3_eV_of_the_conduction_band_bottom_percent": {"O 2p": 7, "Ag 4d": 2, "H 1s": 2, "P 3p": 1, "the rest": 89}, "shares_of_the_highest_filled_state_percent": {"Ag 4d": 68, "O 2p": 28, "P 3p": 1, "the rest": 3}, "shares_of_the_lowest_empty_state_percent": {"O 2p": 5, "Ag 4d": 2, "H 1s": 2, "P 3p": 1, "the rest": 91}}, "ground_state": {"method": "r²SCAN", "program": "our DFT code", "energy_above_hull_meV_per_atom": 15, "magnetic_order": "none"}, "notes_on_the_results": {"notes": ["What a shell has below the lowest energy that is counted, as in the 2s bands of N, O and F, is left out, so its count can be short. That limit may run through a band here, so the marks and centres of P 3p may depend on it.", "The rest of the states lies in shells that aren't named, such as most elements' outer s, or in no orbital, as between the atoms. At the conduction-band bottom it is so large that the named shells are a poor description. Most metals' empty p shells aren't projected on, so their neighbours' counts and shares take in part of that weight."]}, "run_times": {"this_property": ["Our DFT code, r²SCAN single point with density of states (36 atoms, 4×4×4 k-mesh, 448-point k-mesh for the density of states): 1.9 min on 16 vCPUs (AMD EPYC)."]}}